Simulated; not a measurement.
{"material": "amorphous Ta₅₉Al₂₅Hf₁₆ oxide", "family": "amorphous high-κ oxides", "design": {"base": "Ta", "second": "Hf", "second_percent": 16, "third": "Al", "third_percent": 25, "fourth": null, "fourth_percent": 0, "nitrogen": 0}, "nominal_atomic_percent": {"Al": 7.89, "Hf": 5.05, "O": 68.45, "Ta": 18.61}, "method": "One cell of this glass, which learned potentials quenched from the melt and DFT then relaxed. One cell's values scatter about the glass's. Springs kept the hot anions from pairing. So fast a quench leaves more disorder than a real glass has, and the composition may really crystallise or unmix. VASP then calculated the cells in r²SCAN+rVV10 at one k-point, without spin. A cell counts as relaxed if no force is over 0.15 eV/Å. A learned potential proposes how the ions follow a strain or a field, and directions in which it slides are pinned. That can leave one cell's modulus a fifth too high. The moduli are Voigt's averages, an upper bound. Neighbours are counted within 1.32 times the cation's usual distance to its three nearest anions, and their means are over the cations. The mean bond length averages each kind of bond's median. The formation energy is from the elements' crystals and molecules, whose runs had their own cutoff and k-meshes, with no correction. The electrons' responses are plain r²SCAN's. The spectrum is of independent electrons on a finer mesh, with the empty bands raised by HSE06's shift. Tauc's line is fitted where α is 30,000 to 200,000 per cm, and no gap is given where it ends well below the cells' lowest transitions. The index is at 633 nm, from ε∞ in a finite field, with that spectrum's dispersion.", "check_against_measurements": {"summary": "Against measurements on dense films and bulk glasses of oxides and oxynitrides, this method's mean error, and its root-mean-square error in a change, were: density 1% low and 5% (45 cases); Young's modulus 18% low and 21% (29 cases); index 1% high and 3% (34 cases); dielectric constant κ 3% low and 37% (76 cases); Tauc gap 13% low and 23% (31 cases, and 1 with no value). Over amorphous materials of all sorts, they were 1% high and 2% for 50 bond lengths, and 1% high and 13% for 53 coordination numbers. No formation energy or thermal conductivity was compared.", "properties": {"density": {"bar": "met", "least_change_taken_as_resolved": "12%"}, "Young's modulus": {"bar": "missed, with an error in a change of 21% (23% among films), against a bar of 11% and 64% for predicting no change", "least_change_taken_as_resolved": "26%"}, "refractive index": {"bar": "missed, with an error in a change of 4.1% among films, against a bar of 3.5% and 19% for predicting no change", "least_change_taken_as_resolved": "7%"}, "dielectric constant κ": {"bar": "missed, with an error in a change of 37% (45% among films), against a bar of 15% and 90% for predicting no change", "least_change_taken_as_resolved": "57%"}, "Tauc gap": {"bar": "missed, with an error in a change of 23%, against a bar of 9% and 39% for predicting no change", "least_change_taken_as_resolved": "26%"}, "mean bond length": {"bar": "missed, with an error in a change of 2.7% among films, against a bar of 2% and 22% for predicting no change", "least_change_taken_as_resolved": "4%"}, "mean coordination number": {"bar": "missed, with an error in a change of 13% (15% among films), against a bar of 10% and 69% for predicting no change", "least_change_taken_as_resolved": "17%"}}}, "atoms_in_the_cell": {"Al": 7, "Hf": 5, "O": 68, "Ta": 19}, "density_g_per_cm3": 7.038, "youngs_modulus_gpa": 97.629, "mean_coordination": 5.484, "mean_bond_length_angstrom": 1.951, "formation_energy_ev_per_atom": -3.145, "static_dielectric_constant": 14.297, "refractive_index": 1.989, "tauc_gap_ev": 4.884, "bulk_modulus_gpa": 81.084, "shear_modulus_gpa": 37.569, "electronic_dielectric_constant": 3.821, "hse06_gap_between_levels_at_gamma_ev": 4.681, "failures": [], "structure_from_the_learned_potential": {"cubic_cell_side_angstrom": 11.024, "positions_angstrom": {"Al": [[5.09, 1.829, 9.322], [6.781, 10.387, 10.787], [3.018, 5.776, 1.445], [7.893, 1.29, 8.608], [1.794, 1.585, 3.692], [9.999, 9.596, 3.467], [2.982, 5.83, 4.036]], "Hf": [[4.84, 3.165, 2.804], [8.638, 6.491, 4.29], [7.211, 3.227, 5.428], [8.106, 4.471, 1.92], [7.539, 10.931, 5.537]], "O": [[2.139, 1.573, 6.273], [5.768, 3.466, 9.278], [1.912, 6.542, 2.797], [6.743, 10.111, 3.676], [10.257, 5.171, 8.773], [4.093, 1.414, 7.852], [10.767, 8.969, 4.932], [3.911, 1.722, 10.66], [4.059, 6.769, 4.921], [4.225, 9.463, 5.149], [2.719, 2.498, 2.341], [2.791, 10.03, 7.207], [6.632, 4.471, 6.917], [4.994, 1.097, 2.518], [8.711, 8.348, 3.301], [5.404, 3.35, 4.626], [2.514, 9.948, 1.42], [3.884, 4.983, 2.788], [10.458, 5.702, 4.917], [3.92, 7.105, 0.732], [2.132, 4.779, 5.069], [3.154, 3.856, 8.21], [1.502, 3.395, 9.944], [3.834, 7.714, 7.321], [6.493, 0.798, 9.53], [7.981, 4.577, 4.088], [0.829, 3.794, 7.16], [6.433, 9.425, 6.545], [7.282, 6.441, 2.276], [0.186, 10.03, 10.679], [9.402, 3.57, 6.23], [9.196, 0.26, 9.193], [5.457, 0.544, 5.397], [0.975, 1.319, 0.729], [7.397, 6.15, 9.449], [4.915, 9.008, 2.421], [9.918, 5.905, 2.496], [1.44, 5.868, 0.484], [10.971, 1.819, 8.158], [10.259, 7.315, 0.103], [9.764, 10.679, 1.912], [3.355, 4.31, 0.363], [7.132, 9.28, 9.339], [4.413, 5.82, 9.23], [6.241, 7.05, 7.366], [6.352, 3.671, 1.702], [8.532, 2.896, 8.955], [0.856, 0.199, 3.225], [6.614, 7.435, 4.583], [7.48, 1.674, 4.109], [0.337, 9.611, 7.921], [3.174, 0.583, 4.324], [8.823, 9.767, 6.849], [0.968, 7.483, 6.801], [8.881, 4.947, 0.151], [5.053, 10.014, 10.883], [7.256, 8.97, 0.915], [7.348, 0.52, 1.091], [9.324, 7.77, 8.531], [0.212, 8.687, 2.265], [9.125, 10.947, 4.236], [9.06, 2.639, 2.078], [0.548, 2.752, 4.157], [7.587, 1.479, 6.845], [1.818, 0.807, 9.189], [1.825, 6.532, 8.937], [8.819, 7.273, 6.153], [2.699, 8.85, 9.814]], "Ta": [[2.267, 8.286, 7.995], [6.063, 5.149, 8.557], [3.696, 0.297, 6.239], [3.703, 8.929, 0.373], [2.026, 2.303, 8.005], [2.696, 5.089, 9.612], [7.577, 8.423, 7.828], [4.861, 10.614, 3.546], [0.683, 10.587, 1.467], [8.406, 0.975, 2.526], [0.422, 4.199, 5.307], [0.249, 6.857, 1.686], [9.971, 3.465, 7.979], [9.279, 6.277, 9.914], [2.443, 2.484, 0.387], [0.013, 10.995, 9.122], [10.342, 8.391, 6.591], [5.194, 7.877, 5.819], [6.869, 8.276, 2.532]]}}, "structure_relaxed_by_dft": {"cubic_cell_side_angstrom": 10.978, "positions_angstrom": {"Al": [[5.111, 1.844, 9.325], [6.785, 10.325, 10.723], [2.944, 5.692, 1.457], [7.909, 1.263, 8.564], [1.754, 1.56, 3.62], [9.99, 9.536, 3.457], [2.952, 5.766, 4.039]], "Hf": [[4.765, 3.104, 2.694], [8.573, 6.447, 4.293], [7.117, 3.182, 5.371], [8.053, 4.428, 1.896], [7.524, 10.854, 5.517]], "O": [[2.156, 1.623, 6.247], [5.789, 3.485, 9.288], [1.864, 6.458, 2.815], [6.703, 10.036, 3.661], [10.264, 5.162, 8.765], [4.083, 1.478, 7.853], [10.718, 8.885, 4.92], [3.984, 1.745, 10.686], [4.011, 6.751, 4.885], [4.167, 9.457, 5.139], [2.657, 2.411, 2.243], [2.812, 10.086, 7.25], [6.508, 4.394, 6.865], [4.988, 1.049, 2.459], [8.697, 8.279, 3.281], [5.333, 3.272, 4.527], [2.547, 10.007, 1.436], [3.842, 4.931, 2.781], [10.429, 5.715, 4.896], [3.794, 7.036, 0.696], [2.127, 4.697, 5.064], [3.179, 3.933, 8.178], [1.454, 3.459, 9.832], [3.819, 7.752, 7.312], [6.497, 0.782, 9.467], [7.922, 4.534, 4.075], [0.855, 3.804, 7.122], [6.426, 9.335, 6.519], [7.234, 6.384, 2.272], [0.258, 9.92, 10.634], [9.378, 3.571, 6.22], [9.214, 0.25, 9.202], [5.455, 0.549, 5.376], [0.814, 1.327, 0.75], [7.418, 6.292, 9.235], [4.883, 8.931, 2.389], [9.828, 5.811, 2.477], [1.376, 5.789, 0.487], [0.018, 1.791, 8.103], [10.211, 7.316, 0.142], [9.705, 10.582, 1.877], [3.289, 4.236, 0.366], [7.133, 9.235, 9.277], [4.421, 5.843, 9.213], [6.159, 6.964, 7.266], [6.305, 3.63, 1.643], [8.543, 2.863, 8.934], [0.806, 0.139, 3.264], [6.583, 7.398, 4.55], [7.454, 1.632, 4.086], [0.384, 9.643, 7.869], [3.16, 0.608, 4.279], [8.793, 9.713, 6.84], [0.99, 7.472, 6.812], [8.721, 4.984, 0.098], [5.063, 9.944, 10.82], [7.253, 8.912, 0.892], [7.328, 0.513, 1.052], [9.38, 7.801, 8.512], [0.243, 8.632, 2.276], [9.094, 10.877, 4.21], [9.038, 2.623, 2.049], [0.515, 2.726, 4.099], [7.584, 1.455, 6.811], [1.864, 0.991, 9.385], [1.814, 6.604, 8.97], [8.758, 7.207, 6.183], [2.688, 8.892, 9.817]], "Ta": [[2.252, 8.327, 8.003], [6.039, 5.151, 8.504], [3.687, 0.349, 6.202], [3.707, 8.903, 0.422], [2.09, 2.374, 7.984], [2.679, 5.142, 9.623], [7.552, 8.289, 7.804], [4.82, 10.552, 3.518], [0.671, 10.532, 1.467], [8.381, 0.953, 2.5], [0.388, 4.165, 5.268], [0.221, 6.794, 1.713], [9.985, 3.452, 7.964], [9.277, 6.297, 9.864], [2.359, 2.386, 0.263], [0.07, 0.004, 9.133], [10.3, 8.354, 6.601], [5.142, 7.855, 5.792], [6.851, 8.222, 2.516]]}}, "run_times": ["melt and quench on the learned potential PET-MAD-S 1.6 (with VASP's single points, to correct its pressure), 6 runs (98 to 99 atoms): 6,226 to 9,134 s each on 4 vCPUs (AMD EPYC).", "r²SCAN+rVV10 relaxation in VASP, 6 runs (98 to 99 atoms): 284 to 630 s each on 16 vCPUs (AMD EPYC, Intel Xeon).", "r²SCAN response to a field in VASP, 4 runs (98 to 99 atoms): 953 to 2,181 s each on 16 vCPUs (AMD EPYC, Intel Xeon).", "r²SCAN+rVV10 force constants in VASP, 4 runs (98 to 99 atoms): 556 to 843 s each on 16 vCPUs (AMD EPYC).", "r²SCAN+rVV10 elastic constants in VASP, 6 runs (98 to 99 atoms): 852 to 1,560 s each on 16 vCPUs (AMD EPYC, Intel Xeon).", "HSE06 levels in VASP, 4 runs (98 to 99 atoms): 124 to 283 s each on 16 vCPUs (AMD EPYC, Intel Xeon).", "r²SCAN optical spectrum in VASP, 4 runs (98 to 99 atoms): 366 to 959 s each on 16 vCPUs (AMD EPYC, Intel Xeon)."]}